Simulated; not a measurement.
{"formula": "Pd3Cd", "space_group": "I4/mmm", "property": "optical response and colour of a metal", "method": {"name": "r²SCAN", "program": "dft", "known_error": "In our tests on 21 metals, its reflectance near 633 nm missed the measured one by 4 percentage points in the median, but by 19 to 28 in copper, TiN and AuAl₂, and in an earlier test by 38 in VN."}, "notes": ["The spectrum is that of independent particles, without local fields or spin–orbit coupling. The free electrons' damping isn't calculated, but taken as 0.1 eV. The transitions between bands are smeared by 0.1 eV, and their lifetimes, which would smooth peaks and dips, are left out.", "A reflectance is a flat surface's at normal incidence, and the colour is that of its mirror reflection in daylight. They and ε are means over polarisations. The film is free-standing and has that mean ε, and the sunlight is AM1.5G. The sphere is far smaller than the wavelength, and a value for a range is a mean over photon energy.", "The lowest plasmon is taken as the first energy at which ε₁ rises through zero with an ε₂ under 2, or under 5 if that zero is sharp."], "caution": "The crystal's structure or ground state is in some doubt; see the notes after the results.", "values": {"unscreened_plasma_energy_of_free_electrons_eV": 4.88, "least_unscreened_plasma_energy_over_polarisations_eV": 4.44, "polarisation_of_plasmon_and_onset": "across c", "lowest_plasmon_eV": null, "interband_onset_eV": null, "reflectance_percent": {"450 nm": 55, "550 nm": 60, "633 nm": 63, "650 nm": 63}, "permittivity_at_633_nm": {"ε1": -8.0, "ε2": 20}, "interband_ε2": {"0.5 eV": 50, "0.75 eV": 36, "1 eV": 30, "1.25 eV": 28, "1.5 eV": 25, "2 eV": 19, "3 eV": 10, "5 eV": 5.0}, "plasmonic_quality_−ε1/ε2_at_633_nm": 0.4, "colour_CIELAB": {"L*": 82, "a*": 0, "b*": 5, "C*": 5}, "sunlight_absorbed_by_an_opaque_piece_percent": 37, "daylight_through_a_10_nm_film_percent": 26, "width_of_hyperbolic_range_eV": 0.0, "absorption_of_a_small_sphere_in_water_um2_per_um3": {"400 to 700 nm": 19, "700 to 1350 nm": 5.0}, "mean_interband_ε2_from_800_to_2500_nm": 32}, "structure": {"cell": {"a": 3.999, "c": 7.936}, "sites": [["Pd", "2a", 0, 0, 0], ["Pd", "4d", 0, 0.5, 0.25], ["Cd", "2b", 0, 0, 0.5]], "relaxed_in": "r²SCAN", "starting_structure": "a calculated one from the Materials Project"}, "ground_state": {"method": "r²SCAN", "program": "dft", "energy_above_hull_meV_per_atom": 0, "magnetic_order": "none"}, "notes_on_the_results": {"notes": ["The free electrons' plasma energy is 4.88 eV (5.1 across c and 4.4 along c). The plasmon is given for light polarised across c, where the crystal conducts best. That polarisation's ε₁ first rises through zero at 6.93 eV, but with an ε₂ of 2.5 that is too damped to count as a plasmon. With such a loss a zero counts only if its width is under a fifth of its energy, and this one's width is 4.04 eV. That polarisation has no plasmon up to 24 eV.", "For light polarised across c, the ε₂ of the transitions between bands is already over 1 at 0.3 eV, the lowest energy that is looked at, so no onset is given.", "At 633 nm, depending on the polarisation, it reflects 65% across c and 60% along c, a contrast of 5 points.", "The absorption of a small sphere of it in water has no strong, clear peak between 0.5 and 5 eV, but rises to 93 μm² per μm³ by 5 eV. The sphere's plasmon needs ε₁ near −3.5 and a small ε₂.", "From 1.34 eV to 1.62 eV, ε₁ is negative for one polarisation and positive for another, and that is the widest of several such stretches. But to count as hyperbolic it has to be larger in size than ε₂ in both, and no such range is 0.05 eV wide. Within that stretch it comes nearest at 1.52 eV, where ε is −9.7 + 25i across c and 1.3 + 26i along c.", "The remaining notes are on the crystal's structure and ground state.", "Learned potentials relaxed some other structures of this formula and put them higher, and DFT didn't calculate them, so one may still be lower."]}, "run_times": {"this_property": ["r²SCAN single point with independent-particle optics (4 atoms, 972 k-points, 486-point k-mesh for the optics, 73 bands, k·p interpolation between the k-points): 30 s on 4 vCPUs (AMD EPYC)."]}}